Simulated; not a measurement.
{"formula": "Cs2ScGaSe4", "space_group": "Fddd", "property": "electric field gradients and quadrupole couplings", "method": {"name": "r²SCAN+rVV10", "program": "dft", "known_error": "In our tests on 74 crystals, 83 quadrupole couplings of various elements lay typically 10% from the measured ones, and within 25% four times in five, though small ones can be far off."}, "notes": ["The gradients are for atoms at rest. Vzz is the tensor's principal value of largest size. A coupling is the size of eQVzz/h, for the isotope's tabulated quadrupole moment Q (Stone, IAEA, INDC(NDS)-0833, 2021).", "The remaining notes are on the crystal's structure and ground state.", "The gap in r²SCAN+rVV10 is typically 20 to 30% too narrow, by our tests."], "caution": "Some of these results are doubtful; see the notes after them.", "structure": {"origin_choice": 2, "cell": {"a": 6.135, "b": 14.253, "c": 25.657}, "sites": [["Cs", "16g", 0.125, 0.125, 0.3029], ["Sc", "8a", 0.125, 0.125, 0.125], ["Ga", "8b", 0.125, 0.125, 0.625], ["Se", "32h", 0.1098, 0.2772, 0.8218]], "relaxed_in": "r²SCAN+rVV10", "starting_structure": "a calculated one from the Alexandria database"}, "values": {"sites": {"Cs": {"Vzz_1e21_V_per_m2": 6.79, "asymmetry": 0.44, "isotope": "133Cs", "quadrupole_coupling_size_MHz": 0.563, "highest_NQR_line_MHz": 0.118}, "Sc": {"Vzz_1e21_V_per_m2": -1.0, "asymmetry": 0.83, "isotope": "45Sc", "quadrupole_coupling_size_MHz": 5.3, "highest_NQR_line_MHz": 1.05}, "Ga": {"Vzz_1e21_V_per_m2": -2.2, "asymmetry": 0.16, "Vzz_axis": "along a", "isotope": "69Ga", "quadrupole_coupling_size_MHz": 9.11, "highest_NQR_line_MHz": 4.57}, "Se": {"Vzz_1e21_V_per_m2": 23.0, "asymmetry": 0.1}}}, "ground_state": {"method": "r²SCAN+rVV10", "program": "dft", "energy_above_hull_meV_per_atom": 71, "magnetic_order": "none"}, "notes_on_the_results": {"notes": ["By Löwdin's projections, Ga's p orbital along the axis of Vzz holds 0.65 electrons, and the two across it 0.61 each on average. These counts move charge from anions to cations, so they compare only between sites with like neighbours, and to about 0.03 electron. In our tests an imbalance of under 0.2 electron followed the gradient poorly.", "Where the asymmetry is near 1, Vzz's sign and axis say little."]}, "run_times": {"this_property": ["r²SCAN+rVV10 single point with electric field gradients (16 atoms, 80 k-points): 18 s on 16 vCPUs (Intel Xeon).", "r²SCAN+rVV10 single point (16 atoms, 80 k-points): 18 s on 16 vCPUs (AMD EPYC).", "Together these used 9.6 vCPU-minutes."]}}